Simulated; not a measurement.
{"material": "amorphous Ge₃₈Sb₂₅Se₃₇", "family": "infrared chalcogenide glasses", "design": {"base": "Se", "second": "Ge", "second_percent": 38, "third": "Sb", "third_percent": 25, "fourth": null, "fourth_percent": 0}, "nominal_atomic_percent": {"Ge": 38.0, "Sb": 25.0, "Se": 37.0}, "method": "A learned potential (a NEP) cooled 6 melts of about 100 atoms (starting temperature 1200 K) at 0.7 K/ps, under 0.3 GPa, and another, PET-MAD, annealed them. r²SCAN+rVV10 then relaxed each glass's atoms and volume at 0 K. The melts were cooled under a load, which was chosen to bring six trial glasses near their measured densities. So fast a quench leaves more disorder than a real glass has, and the composition may really crystallise or unmix. The cells were relaxed in r²SCAN+rVV10 at one k-point, without spin, first by VASP and then more tightly by our DFT code, which moved a cell's atoms by up to 0.72 Å. The density, the neighbours, the spectrum and HSE06's levels are our DFT code's, of the cells as it left them. The moduli, the formation energy and any dielectric constant are VASP's, of the cells as VASP had left them. A cell counts as relaxed if no force is over 0.15 eV/Å. A learned potential proposes how the ions follow a strain or a field, and directions in which it slides are pinned. That can leave one cell's modulus a fifth too high. The moduli are Voigt's averages, an upper bound. Neighbours are counted within 0.4 Å of the sum of their covalent radii but not across four-membered rings, and their means are over the atoms. The mean bond length averages each kind of bond's median. The formation energy is from the elements' crystals and molecules, whose runs had their own cutoff and k-meshes, with no correction. The electrons' responses are plain r²SCAN's. The spectrum is our DFT code's, of independent electrons on a 2×2×2 mesh, with the empty bands raised by HSE06's shift. Tauc's line is fitted where α is 100,000 to 400,000 per cm. The index is at 1550 nm, from that spectrum alone. The index leaves out the defects' absorption, below the Tauc gap or under 0.25 eV in r²SCAN. A nearly gapless cell's index can be a fifth from the others'. The gap between a cell's HSE06 levels is left out where its gap at Γ in r²SCAN+rVV10 is under 0.25 eV, as such a cell may have a lower state with spin. In plain r²SCAN the mean gap of the cells whose HSE06 gaps are given is 0.45 eV at Γ, but 0.19 eV on the spectrum's mesh, so a gap at Γ can overstate a cell's band gap.", "check_against_measurements": {"summary": "Against measurements on chalcogenide films and glasses, this method's mean error, and its root-mean-square error in a change, were: density 3% low and 4% (32 cases, and 1 with no value); Young's modulus 14% low and 20% (32 cases); index 7% high and 11% (18 cases); dielectric constant κ 4% high and 24% (8 cases, and 2 with no value); Tauc gap 22% low and 29% (27 cases). Over amorphous materials of all sorts, they were 1% high and 2% for 50 bond lengths, and 1% high and 13% for 53 coordination numbers. Between like materials the Tauc gap did no better than predicting no change. There were too few cases to judge dielectric constant κ. No formation energy or thermal conductivity was compared. The check didn't have our DFT code's relaxation, spectra and levels, so the errors with those are untested.", "properties": {"density": {"bar": "met", "least_change_taken_as_resolved": "10%"}, "Young's modulus": {"bar": "missed, with an error in a change of 20%, against a bar of 13% and 44% for predicting no change", "least_change_taken_as_resolved": "22%"}, "refractive index": {"bar": "missed, with an error in a change of 11%, against a bar of 3.5% and 22% for predicting no change", "least_change_taken_as_resolved": "13%"}, "mean bond length": {"bar": "missed, with an error in a change of 2.7% among films, against a bar of 2% and 22% for predicting no change", "least_change_taken_as_resolved": "4%"}, "mean coordination number": {"bar": "missed, with an error in a change of 13% (15% among films), against a bar of 10% and 69% for predicting no change", "least_change_taken_as_resolved": "17%"}}, "failed": {"Tauc gap, between like materials": "an error in a change of 29%, against a bar of 9% and 24% for predicting no change"}}, "density_g_per_cm3": {"mean": 5.242, "standard_error": 0.015, "cells": 6}, "youngs_modulus_gpa": null, "refractive_index": {"mean": 4.378, "standard_error": 0.111, "cells": 6}, "tauc_gap_ev": {"mean": 0.434, "standard_error": 0.123, "cells": 6}, "mean_coordination": {"mean": 3.1, "standard_error": 0.017, "cells": 6}, "mean_bond_length_angstrom": {"mean": 2.578, "standard_error": 0.001, "cells": 6}, "formation_energy_ev_per_atom": {"mean": -0.038, "standard_error": 0.005, "cells": 6}, "reuss_lower_bound_on_youngs_modulus_gpa": null, "neighbours": {"Ge": {"Ge": {"number": 1.316, "median_distance_angstrom": 2.505}, "Sb": {"number": 0.816, "median_distance_angstrom": 2.697}, "Se": {"number": 1.671, "median_distance_angstrom": 2.439}}, "Sb": {"Ge": {"number": 1.24, "median_distance_angstrom": 2.697}, "Sb": {"number": 1.227, "median_distance_angstrom": 2.912}, "Se": {"number": 0.807, "median_distance_angstrom": 2.666}}, "Se": {"Ge": {"number": 1.716, "median_distance_angstrom": 2.439}, "Sb": {"number": 0.545, "median_distance_angstrom": 2.666}}}, "spectrum": {"note": "Near and below the gap it includes the defect states that so fast a quench leaves. There one cell's transition can dominate, and so coarse a mesh can exaggerate it. Points that those lowest transitions dominate are left out.", "photon_energy_ev": [0.9, 1.4, 1.9, 2.4, 2.9, 3.4], "epsilon_2": [7.821, 9.563, 11.795, 13.449, 14.903, 15.034]}, "each_cells_hse06_gap_between_levels_at_gamma_ev": [null, 0.664, 0.426, 0.69, 0.791, 0.68], "hse06_shift_of_the_spectrum_ev": 0.265, "each_cells_refractive_index": [4.716, 4.647, 4.131, 4.471, 4.107, 4.219], "notes_on_the_results": {"why_null": "Values of youngs_modulus_gpa and reuss_lower_bound_on_youngs_modulus_gpa that aren't known to be sound are left out.", "remarks": ["Cell 1 gave no response to a field. As VASP had left it, its gap in r²SCAN is under 0.25 eV on the spectrum's finer mesh, which is too narrow for a finite field, and its response is left out.", "Cell 2 gave no response to a field. As VASP had left it, its gap in r²SCAN is under 0.25 eV, which is too narrow for a finite field.", "Cell 3 gave no response to a field. As VASP had left it, its gap in r²SCAN is under 0.25 eV, which is too narrow for a finite field.", "Cell 4 gave no response to a field. The electrons didn't reach self-consistency.", "HSE06's highest filled and lowest empty levels at Γ may be a defect's.", "HSE06's shift is how much further apart it puts the six levels on each side of the gap, on average, than r²SCAN does.", "Tauc's line is fitted to the cells' mean r²SCAN spectrum of independent electrons, raised by HSE06's shift, where α is 100,000 to 400,000 cm⁻¹.", "The cells that have a spectrum have a mean density of 5.242 g/cm³.", "These cells' mean spectrum absorbs at the index's wavelength (α is about 70,000 cm⁻¹), so that figure is the real part."]}, "run_times": ["melt and quench on a learned NEP in LAMMPS, and an anneal on PET-MAD-S 1.6, 6 runs (97 to 103 atoms): 874 to 1,214 s each on 4 vCPUs (AMD EPYC).", "r²SCAN+rVV10 relaxation in our DFT code, 6 runs (97 to 103 atoms): 48 to 242 s each on 8 vCPUs (AMD EPYC).", "r²SCAN optical spectrum and HSE06 levels in our DFT code, 6 runs (97 to 103 atoms): 113 to 227 s each on 16 vCPUs (AMD EPYC)."]}